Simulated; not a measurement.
{"formula": "CaRh3Sn6", "space_group": "Cmcm", "property": "relaxed structure and formation energy", "method": {"name": "r²SCAN", "program": "dft", "known_error": "On alloys and other crystals with few anions or none in our tests, it missed measured formation enthalpies by 0.05 eV per atom and volumes by 1.5% on average. Its competing phases and elements may have used any of our builds. Put on one zero, their energies agreed within 0.13 meV per atom in nine of ten, but about one magnetic run in fifty ended in another state."}, "notes": ["A learned potential took the relaxation's first steps, and DFT finished it. No distortion of lower symmetry was looked for, except any that an order of spins or orbitals brings, so the crystal may be unstable against one.", "The values with spin–orbit coupling rest on a further run, with no atom moved. All the others leave it out.", "The hull is built from a list of measured and predicted phases of these elements, in the same method. Most of those were relaxed by a learned potential and then loosely by DFT, which in a few left the potential's cell as it was.", "In our tests the cohesive energies of 22 transition metals missed by 0.4 eV per atom on average, and a compound carries its elements' errors in proportion.", "The states at the Fermi level are averaged over about 0.1 eV.", "A label such as Rh1 counts that element's sites, in the structure's order.", "The formation energy is relative to fcc Ca, fcc Rh and grey Sn.", "Our list of phases has no other structure of this formula, so none was compared.", "r²SCAN puts grey tin, the reference for Sn, about 0.1 eV per atom too far below white tin, the metal (against the real difference in Mehl et al., arXiv:2010.07168). So a metal's formation energy can be about 0.1 eV too high for each Sn atom, as our fit to measured intermetallics also finds, with a wide scatter. That changes its energy above the hull only where elemental Sn is a competing phase."], "structure": {"cell": {"a": 7.938, "b": 26.293, "c": 4.315}, "sites": [["Ca", "4c", 0, 0.0885, 0.25], ["Rh", "4c", 0, 0.5374, 0.25], ["Rh", "8g", 0.1933, 0.7142, 0.25], ["Sn", "4c", 0, 0.2511, 0.25], ["Sn", "4c", 0, 0.6337, 0.25], ["Sn", "8g", 0.1911, 0.8313, 0.25], ["Sn", "8g", 0.2089, 0.4531, 0.25]], "relaxed_in": "r²SCAN", "before_relaxation": {"source": "a guess, made by putting other elements into a known structure and scaling its cell", "space_group": "Cmcm", "cell": {"a": 7.936, "b": 26.08, "c": 4.359}, "sites": [["Ca", "4c", 0, 0.0896, 0.25], ["Rh", "4c", 0, 0.5376, 0.25], ["Rh", "8g", 0.1893, 0.7171, 0.25], ["Sn", "4c", 0, 0.2491, 0.25], ["Sn", "4c", 0, 0.635, 0.25], ["Sn", "8g", 0.199, 0.8279, 0.25], ["Sn", "8g", 0.2009, 0.4547, 0.25]]}}, "values": {"formation_energy_eV_per_atom": -0.482, "energy_above_hull_meV_per_atom": 53, "cohesive_energy_eV_per_atom": 4.28, "band_gap_eV": 0.0, "states_at_fermi_level_per_eV_per_atom": 0.33, "unenhanced_sommerfeld_coefficient_mJ_per_K2_per_mol_of_atoms": 0.77, "density_g_per_cm3": 7.83, "volume_Å3_per_atom": 22.52, "magnetic_order": "none", "formation_energy_with_spin_orbit_eV_per_atom": -0.478, "band_gap_with_spin_orbit_eV": 0.0, "states_at_fermi_level_with_spin_orbit_per_eV_per_atom": 0.33, "dimensions_of_bonding": 3, "is_polar": false, "nearest_neighbours_Å": {"Rh–Sn": 2.53, "Ca–Sn": 3.35}, "neighbours": {"Ca": "8 Sn (4 at 3.35 and 4 at 3.38 Å)", "Rh1": "7 Sn (1 at 2.53, 4 at 2.73 and 2 at 2.77 Å) and 2 Rh at 2.92 Å", "Rh2": "7 Sn at 2.61 to 3.08 Å and 3 Rh (2 at 3.00 and 1 at 3.07 Å)", "Sn1": "6 Rh (2 at 2.62 and 4 at 2.80 Å) and 6 Sn (2 at 3.23 and 4 at 3.41 Å)", "Sn2": "3 Rh (1 at 2.53 and 2 at 2.61 Å) and 4 Sn at 3.39 Å", "Sn3": "3 Rh (2 at 2.63 and 1 at 3.08 Å, the nearest two 110° apart), 7 Sn at 3.03 to 3.41 Å and 2 Ca at 3.38 Å", "Sn4": "3 Rh (2 at 2.73 and 1 at 2.77 Å), 4 Sn (2 at 3.28, 1 at 3.30 and 1 at 3.32 Å) and 2 Ca at 3.35 Å"}, "lowest_mixture_of_other_formulas": [{"formula": "CaRh4Sn6", "space_group": "I-42m", "share_of_atoms": 0.688, "formation_energy_eV_per_atom": -0.597, "structure_is_from": "OQMD"}, {"formula": "Ca3Rh4Sn13", "space_group": "Pm-3n", "share_of_atoms": 0.25, "formation_energy_eV_per_atom": -0.494, "structure_is_from": "the Materials Project"}, {"formula": "Sn", "share_of_atoms": 0.062}], "energy_above_that_mixture_meV_per_atom": 53}, "notes_on_the_results": {"notes": ["No lower state came from starting with parallel spins."]}, "run_times": {"relaxation_and_ground_state": ["The learned potential PET-MAD, first guess at the structure, which DFT may not use (20 atoms): 16 s on 4 vCPUs (Intel Xeon).", "r²SCAN single point, 2 runs (20 atoms): 19 s (80 k-points, light settings) and 41 s (24 k-points, spin-polarised) on 4 vCPUs.", "r²SCAN single point, 3 runs (20 atoms): from 10 s to 50 s (both of those: 80 k-points, spin-polarised, light settings) on 16 vCPUs, summing to 77 s.", "r²SCAN relaxation (20 atoms, 96 k-points, 6 steps): 37 s on 16 vCPUs (Intel Xeon).", "r²SCAN single point with band energies (20 atoms, 112 k-points, bands at 105 k-points): 36 s on 16 vCPUs (Intel Xeon).", "r²SCAN single point with density of states (20 atoms, 56 k-points, 448-point k-mesh for the density of states): 30 s on 16 vCPUs (Intel Xeon).", "r²SCAN+SOC single point with density of states (20 atoms, 56 k-points, 448-point k-mesh for the density of states): 79 s on 16 vCPUs (Intel Xeon).", "Together these used 74 vCPU-minutes."]}}